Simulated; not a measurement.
{"formula": "C22H20B2F8N4", "space_group": "P-1", "property": "relaxed structure and formation energy", "method": {"name": "r²SCAN+rVV10", "program": "dft", "known_error": "On molecular and organic crystals with hydrogen in our tests, none with a Hubbard U, it put 14 formation energies 0.1 eV per atom below their measured enthalpies, and made volumes 5% too small, on average. Its competing phases and elements may have used any of our builds. Put on one zero, their energies agreed within 0.13 meV per atom in nine of ten, but about one magnetic run in fifty ended in another state."}, "notes": ["The hull is built from a list of measured and predicted phases of these elements, in the same method. Most of those were relaxed by a learned potential and then loosely by DFT, which in a few left the potential's cell as it was.", "The formation energy leaves out zero-point energy, which matters with so much hydrogen, and in our tests those of compounds rich in N–H bonds lay 0.06 to 0.19 eV per atom below their measured enthalpies.", "The cohesive energy is relative to free atoms, and not to free molecules.", "An organic compound can lie far above the hull and still keep, since its bonds change only over high barriers.", "The groups are judged by their atoms' distances, and leave out bonds to metals.", "A label such as C1 counts that element's sites, in the structure's order.", "The formation energy is relative to graphite, H₂ molecules, α-rhombohedral B, N₂ molecules and F₂ molecules.", "Our list of phases has no other structure of this formula, so none was compared.", "In a crystal of molecules, the gap in r²SCAN+rVV10 was typically 35 to 45% narrower than by G₀W₀ in our tests."], "structure": {"cell": {"a": 5.254, "b": 9.194, "c": 11.123, "alpha": 91.26, "beta": 93.42, "gamma": 105.51}, "sites": [["C", "2i", 0.0161, 0.4324, 0.1937], ["C", "2i", 0.0624, 0.2907, 0.2003], ["C", "2i", 0.1802, 0.5512, 0.8901], ["C", "2i", 0.2625, 0.2596, 0.2864], ["C", "2i", 0.2515, 0.811, 0.9539], ["C", "2i", 0.3155, 0.6734, 0.9649], ["C", "2i", 0.3532, 0.8288, 0.5749], ["C", "2i", 0.3634, 0.6792, 0.5701], ["C", "2i", 0.3882, 0.9469, 0.0323], ["C", "2i", 0.4451, 0.3658, 0.3604], ["C", "2i", 0.4568, 0.0681, 0.353], ["H", "2i", 0.1253, 0.5274, 0.2515], ["H", "2i", 0.1306, 0.0372, 0.2359], ["H", "2i", 0.1996, 0.8651, 0.525], ["H", "2i", 0.221, 0.4421, 0.8967], ["H", "2i", 0.2162, 0.5968, 0.514], ["H", "2i", 0.2416, 1.007, 0.0531], ["H", "2i", 0.4461, 0.4834, 0.3591], ["H", "2i", 0.446, 0.9492, 0.3438], ["H", "2i", 0.4644, 0.6643, 0.0339], ["H", "2i", 0.47, 0.9117, 0.1159], ["B", "2i", 0.1856, 0.2287, 0.6793], ["N", "2i", 0.0684, 0.8282, 0.8714], ["N", "2i", 0.2732, 0.1147, 0.2882], ["F", "2i", 0.036, 0.1852, 0.7801], ["F", "2i", 0.1064, 0.3448, 0.6219], ["F", "2i", 0.142, 0.104, 0.5986], ["F", "2i", 0.4551, 0.2782, 0.7176]], "relaxed_in": "r²SCAN+rVV10", "before_relaxation": {"source": "a measured one from the Crystallography Open Database", "space_group": "P-1", "cell": {"a": 5.383, "b": 9.341, "c": 11.46, "alpha": 90.06, "beta": 95.73, "gamma": 105.82}, "sites": [["C", "2i", 0.0104, 0.426, 0.1906], ["C", "2i", 0.0552, 0.288, 0.1969], ["C", "2i", 0.186, 0.5574, 0.8922], ["C", "2i", 0.2598, 0.2565, 0.2824], ["C", "2i", 0.2605, 0.8115, 0.9527], ["C", "2i", 0.3216, 0.6765, 0.9644], ["C", "2i", 0.3596, 0.8325, 0.5814], ["C", "2i", 0.3644, 0.6856, 0.5764], ["C", "2i", 0.3974, 0.9465, 0.0295], ["C", "2i", 0.4439, 0.3583, 0.3529], ["C", "2i", 0.4529, 0.0672, 0.3487], ["H", "2i", 0.1071, 0.5041, 0.2437], ["H", "2i", 0.1415, 0.0421, 0.2338], ["H", "2i", 0.221, 0.8599, 0.5377], ["H", "2i", 0.2245, 0.4642, 0.8996], ["H", "2i", 0.2432, 0.6181, 0.5225], ["H", "2i", 0.2561, 0.9818, 0.0488], ["H", "2i", 0.4397, 0.4592, 0.3525], ["H", "2i", 0.4489, 0.965, 0.3478], ["H", "2i", 0.4576, 0.667, 0.0205], ["H", "2i", 0.468, 0.9028, 0.0955], ["B", "2i", 0.1845, 0.2303, 0.6797], ["N", "2i", 0.0756, 0.8285, 0.8716], ["N", "2i", 0.269, 0.1132, 0.2828], ["F", "2i", 0.0426, 0.1867, 0.7775], ["F", "2i", 0.102, 0.3441, 0.6254], ["F", "2i", 0.145, 0.1107, 0.6051], ["F", "2i", 0.4443, 0.2841, 0.722]]}}, "values": {"formation_energy_eV_per_atom": -0.606, "energy_above_hull_meV_per_atom": 171, "cohesive_energy_eV_per_atom": 5.16, "band_gap_eV": 2.83, "gap_is_direct": false, "least_direct_gap_eV": 2.89, "density_g_per_cm3": 1.65, "volume_Å3_per_atom": 9.22, "magnetic_order": "none", "covalent_groups_of_non_metals_per_formula_unit": {"C22H20N4": 1, "BF4": 2}, "dimensions_of_bonding": 0, "is_polar": false, "nearest_neighbours_Å": {"H–N": 1.03, "C–H": 1.08, "C–N": 1.33, "B–F": 1.4}, "neighbours": {"C1, C3, C6, C7, C8 and C10": "1 H at 1.08 Å and 2 C at 1.38 to 1.40 Å (C–C–C 118 to 121°)", "C2, C4 and C5": "1 N at 1.33 to 1.35 Å and 2 C at 1.39 to 1.50 Å", "C9": "2 H at 1.09 Å (109° apart) and 2 C at 1.50 and 1.54 Å (C–C–C 111°)", "C11": "1 H at 1.08 Å, 1 N at 1.34 Å and 1 C at 1.38 Å (N–C–C 120°)", "H1, H3, H4, H5, H6, H7, H8, H9 and H10": "1 C at 1.08 to 1.09 Å", "H2": "1 N at 1.03 Å, facing 1 F at 2.00 Å (N–H···F 140°)", "B": "4 F (3 at 1.40 and 1 at 1.41 Å)", "N1": "2 C at 1.33 and 1.34 Å (119° apart)", "N2": "1 H at 1.03 Å and 2 C at 1.34 and 1.35 Å (C–N–C 124°)", "F1, F2, F3 and F4": "1 B at 1.40 to 1.41 Å"}, "lowest_mixture_of_other_formulas": [{"formula": "C", "share_of_atoms": 0.366}, {"formula": "BNH3F3", "space_group": "Pbca", "share_of_atoms": 0.286, "formation_energy_eV_per_atom": -1.88, "structure_is_from": "the Materials Project"}, {"formula": "NH4F", "space_group": "P-43m", "share_of_atoms": 0.214, "formation_energy_eV_per_atom": -0.962, "structure_is_from": "our own calculations"}, {"formula": "CH4", "space_group": "I-43m", "share_of_atoms": 0.134, "formation_energy_eV_per_atom": -0.258, "structure_is_from": "the Materials Project"}], "energy_above_that_mixture_meV_per_atom": 171}, "measured": ["Measured at 173 K: a = 5.383 Å, b = 9.341 Å, c = 11.460 Å, α = 90.06°, β = 95.73° and γ = 105.82° (Seddon et al., Journal of the Chemical Society, Dalton Transactions, 2000; COD 5000336). The relaxed volume is 6.3% smaller. In the measured cell, the relaxed fractional coordinates put every atom but H within 0.11 Å of its measured place, and every H within 0.28 Å. A measured place of H is often rough, above all where it was found with X-rays, which hardly see H and put it too near the atom that it is bonded to."], "notes_on_the_results": {"notes": ["DFT reaches this structure both by itself and after a learned potential has taken the relaxation's first steps. No distortion of lower symmetry was looked for, except any that an order of spins or orbitals brings, so the crystal may be unstable against one.", "Its volume ends 6% smaller than in the measured structure from which it began. The calculation leaves out thermal and zero-point expansion.", "The strongest bonds, judged by their lengths, form separate C₂₂H₂₀N₄ and BF₄ groups, and the shortest contact between those is H–F at 2.00 Å. Between atoms other than H it is N–F at 2.86 Å.", "The NH₄F in the mixture lies 11 meV per atom below a measured form, which is in space group P6_3mc (COD 2107259).", "No moments survive from a start with parallel spins.", "The band gap is indirect, from a point near k = (0.27, −0.26, 0.02) to the zone-boundary point k = (0.5, 0, 0). The least direct gap lies at a point near k = (−0.42, 0.31, 0.15). Here k is in the reciprocal axes of the conventional cell."]}, "run_times": {"relaxation_and_ground_state": ["The learned potential PET-MAD, first guess at the structure, which DFT may not use (56 atoms): 41 s on 4 vCPUs (AMD EPYC).", "r²SCAN+rVV10 single point, 2 runs (56 atoms, 24 k-points, spin-polarised): 15 to 19 s each on 16 vCPUs (AMD EPYC).", "r²SCAN+rVV10 relaxation, 5 runs (56 atoms): from 10 s (20 k-points, 2 steps) to 44 s (24 k-points, 14 steps) on 16 vCPUs, summing to 1.9 min.", "r²SCAN+rVV10 single point with band energies, 3 runs (56 atoms, 20 k-points): from 16 s (bands at 75 k-points) to 23 s (bands at 93 k-points) on 16 vCPUs (AMD EPYC), summing to 55 s.", "Together these used 57 vCPU-minutes."]}}